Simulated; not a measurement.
{"formula": "MnNiP", "space_group": "P-62m", "property": "relaxed structure and formation energy", "method": {"name": "r²SCAN", "program": "dft", "known_error": "On magnetic metals in our tests, it missed measured formation enthalpies by 0.08 eV per atom and volumes by 2% on average. Its competing phases and elements may have used any of our builds. Put on one zero, their energies agreed within 0.13 meV per atom in nine of ten, but about one magnetic run in fifty ended in another state."}, "notes": ["A learned potential took the relaxation's first steps, and DFT finished it. No distortion of lower symmetry was looked for, except any that an order of spins or orbitals brings, so the crystal may be unstable against one.", "The hull is built from a list of measured and predicted phases of these elements, in the same method. Most of those were relaxed by a learned potential and then loosely by DFT, which in a few left the potential's cell as it was.", "In our tests the cohesive energies of 22 transition metals missed by 0.4 eV per atom on average, and a compound carries its elements' errors in proportion.", "The states at the Fermi level are averaged over about 0.1 eV.", "A label such as P1 counts that element's sites, in the structure's order.", "A non-collinear magnetic order, of which none was calculated, may be lower.", "r²SCAN can give a metal moments that are too large, or that the real one lacks, and can choose the wrong order.", "r²SCAN's large moments on Mn made several metals' volumes over 5% too large in our tests."], "caution": "Some of these results are doubtful; see the notes after them.", "structure": {"cell": {"a": 5.911, "c": 3.504}, "sites": [["Mn", "3f", 0.4011, 0, 0], ["Ni", "3g", 0.7453, 0, 0.5], ["P", "1a", 0, 0, 0], ["P", "2d", "1/3", "2/3", 0.5]], "relaxed_in": "r²SCAN", "before_relaxation": {"source": "a calculated one from the Materials Project", "space_group": "P-62m", "cell": {"a": 5.854, "c": 3.464}, "sites": [["Mn", "3f", 0.3996, 0, 0], ["Ni", "3g", 0.7424, 0, 0.5], ["P", "1a", 0, 0, 0], ["P", "2d", "1/3", "2/3", 0.5]]}}, "values": {"formation_energy_eV_per_atom": -0.635, "energy_above_hull_meV_per_atom": 0, "cohesive_energy_eV_per_atom": 4.39, "band_gap_eV": 0.0, "states_at_fermi_level_per_eV_per_atom": 0.26, "unenhanced_sommerfeld_coefficient_mJ_per_K2_per_mol_of_atoms": 0.62, "density_g_per_cm3": 6.79, "volume_Å3_per_atom": 11.78, "magnetic_order": "antiferromagnetic", "kind_of_order_is_decided_in_this_method": true, "net_moment_μB_per_formula_unit": 0.0, "dimensions_of_bonding": 3, "is_polar": false, "nearest_neighbours_Å": {"Ni–P": 2.24, "Mn–P": 2.37}, "neighbours": {"Mn": "5 P (1 at 2.37 and 4 at 2.51 Å) and 6 Ni (2 at 2.68 and 4 at 2.72 Å)", "Ni": "4 P (2 at 2.24 and 2 at 2.31 Å), 2 Ni at 2.61 Å and 6 Mn (2 at 2.68 and 4 at 2.72 Å) [NiP₄ tetrahedron, angles 99 to 115°]", "P1": "6 Ni at 2.31 Å and 3 Mn at 2.37 Å [PNi₆Mn₃ tricapped trigonal prism]", "P2": "3 Ni at 2.24 Å and 6 Mn at 2.51 Å [PNi₃Mn₆ tricapped trigonal prism]"}, "shortest_distances_of_other_pairs_Å": {"Mn–Mn": 3.12}, "lowest_mixture_of_other_formulas": [{"formula": "Mn3NiP2", "space_group": "Pmc2_1", "share_of_atoms": 0.667, "formation_energy_eV_per_atom": -0.607, "structure_is_from": "the Materials Project"}, {"formula": "Ni2P", "space_group": "Fm-3m", "share_of_atoms": 0.333, "formation_energy_eV_per_atom": -0.524, "structure_is_from": "Alexandria"}], "energy_above_that_mixture_meV_per_atom": -55}, "notes_on_the_results": {"notes": ["Through its 5 P, Mn shares edges with 6 Mn and 6 Ni, and corners with 10 Mn (Mn–P–Mn 120 to 138°) and 6 Ni. Through its 4 P, Ni shares edges with 6 Mn and 2 Ni, and corners with 6 Mn and 10 Ni (Ni–P–Ni 99 to 142°).", "The formation energy is relative to antiferromagnetic δ-Mn (lower in r²SCAN than its usual form), ferromagnetic fcc Ni and black P (measured enthalpies usually start from red P or else from white P, which lies higher).", "The Ni₂P in the mixture lies 33 meV per atom below a measured form, which is in space group P-62m (COD 1537576).", "Another structure of this formula, one from the Materials Project in space group Pnma, lies 5 meV per atom below the crystal, which counts as a tie, and has nearly the same volume.", "The relaxed crystal is itself among the listed phases, one from the Materials Project, and the Materials Project or the COD lists a sample in its space group.", "It has no gap, as the valence and conduction bands overlap, by at least 0.57 eV."]}, "run_times": {"relaxation_and_ground_state": ["r²SCAN single point, 7 runs (9 atoms, spin-polarised): from 7 s (112 k-points) to 31 s (1,134 k-points) on 4 vCPUs (AMD EPYC), summing to 2.1 min.", "r²SCAN single point, 9 runs (18 atoms, spin-polarised): from 14 s (294 k-points, light settings) to 39 s (700 k-points) on 16 vCPUs (AMD EPYC), summing to 3.8 min.", "r²SCAN relaxation, 4 runs (spin-polarised): from 12 s (9 atoms, 539 k-points, 7 steps) to 28 s (18 atoms, 294 k-points, 6 steps) on 16 vCPUs (AMD EPYC), summing to 83 s.", "r²SCAN single point with band energies, 4 runs (18 atoms, 700 k-points, spin-polarised): from 22 s (bands at 14 k-points) to 96 s (bands at 289 k-points) on 16 vCPUs (AMD EPYC), summing to 3.3 min.", "Together these used 2.4 vCPU-hours."]}}